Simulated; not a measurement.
{"formula": "SrAu5Sn2", "space_group": "Immm", "property": "electric field gradients and quadrupole couplings", "method": {"name": "r²SCAN", "program": "our DFT code", "known_error": "These runs use's own PAW data, which differ from the ground state's."}, "notes": ["The gradients are for atoms at rest. Vzz is the tensor's principal value of largest size. A coupling is the size of eQVzz/h, for the isotope's tabulated quadrupole moment Q (Stone, IAEA, INDC(NDS)-0833, 2021). A site's number counts its element's sites in the structure's order.", "Spin–orbit coupling is left out, which can move the gradients at and beside Au and Sn. In our tests it moved some heavy elements' by next to nothing, and Bi's in Bi₂Se₃ by over half."], "caution": "Some of these results are doubtful; see the notes after them.", "values": {"sites": {"Sr": {"Vzz_1e21_V_per_m2": 4.67, "asymmetry": 0.01, "isotope": "87Sr", "quadrupole_coupling_size_MHz": 34.5, "highest_NQR_line_MHz": 5.75}, "Au1": {"Vzz_1e21_V_per_m2": 16.1, "asymmetry": 0.21, "Vzz_axis": "along b", "isotope": "197Au", "quadrupole_coupling_size_MHz": 213, "highest_NQR_line_MHz": 107}, "Au2": {"Vzz_1e21_V_per_m2": -13.3, "asymmetry": 0.48, "Vzz_axis": "towards a neighbouring Au", "isotope": "197Au", "quadrupole_coupling_size_MHz": 176, "highest_NQR_line_MHz": 91.2}, "Sn": {"Vzz_1e21_V_per_m2": 11.2, "asymmetry": 0.45}}}, "structure": {"cell": {"a": 4.409, "b": 7.331, "c": 11.266}, "sites": [["Sr", "2a", 0, 0, 0], ["Au", "2d", 0.5, 0, 0.5], ["Au", "8l", 0, 0.1937, 0.3741], ["Sn", "4j", 0.5, 0, 0.2547]], "relaxed_in": "r²SCAN", "starting_structure": "a calculated one from the Alexandria database"}, "ground_state": {"method": "r²SCAN", "program": "our DFT code", "energy_above_hull_meV_per_atom": 35, "magnetic_order": "none"}, "repeats": [{"of": "a calculation of field gradients", "report": ["Electric field gradients at Au, by VASP in r²SCAN, for the crystal at rest. Vzz is the tensor's principal value of largest size, in 10²¹ V/m², and η its asymmetry. C_Q is the size of eQVzz/h, for ¹⁹⁷Au, which has spin 3/2 and Q = +547 mb. Every atom is held where it was in our DFT code's calculation of the field gradients.", "Au1: Vzz = +19.0 along b and η = 0.44, so ¹⁹⁷Au has C_Q = 251 MHz and its NQR line at 129 MHz.", "Au2: Vzz = −15.5 towards a neighbouring Au and η = 0.44, so ¹⁹⁷Au has C_Q = 205 MHz and its NQR line at 106 MHz.", "Of these sites Au1 counts, since its gradient is the largest.", "Vzz at other sites: Sr +4.89, Sn +9.95.", "Spin–orbit coupling is left out, which can move the gradients at and beside Au and Sn.", "The number of sites follows from the structure, which the repeat holds, so it isn't checked.", "In our repeats of about 150 crystals, VASP's gradients of over 10²¹ V/m² at Os to Hg differed in size from those of our DFT code by a median 19%, and were the larger four times in five."]}], "notes_on_the_results": {"notes": ["By Löwdin's projections in our DFT code, Au1's d orbitals hold 9.73 electrons, and dxy + dx²−y² − (dxz + dyz)/2 − dz² is −0.05, with z along the axis of Vzz; Au2's d orbitals hold 9.70 electrons, and dxy + dx²−y² − (dxz + dyz)/2 − dz² is +0.04, with z along the axis of Vzz. These counts move charge from anions to cations, so they compare only between sites with like neighbours, and to about 0.03 electron. A positive imbalance makes Vzz more positive, but uneven p orbitals, which aren't counted, often outweigh it.", "The gradient at Au1 and Au2 is less sure than the known error says. Those of linear gold(I) were 11 to 38% too small, and those of square-planar gold(III) up to 1.9 mm/s off, most of all where the measured one is near zero.", "At Sr and Sn, a coarser mesh of k-points may change the gradient by up to a quarter, or by 0.04 × 10²¹ V/m² where it is small."]}, "run_times": {"this_property": ["Our DFT code, r²SCAN single point with electric field gradients (8 atoms, 2,400 k-points): 70 s on 4 vCPUs (Intel Xeon).", "Our DFT code, r²SCAN single point with electric field gradients on a coarser k-mesh as a check (8 atoms, 1,080 k-points): 60 s on 4 vCPUs (Intel Xeon).", "Our DFT code, r²SCAN single point (8 atoms, 540 k-points): 32 s on 4 vCPUs (AMD EPYC).", "Together these used 11 vCPU-minutes."]}}